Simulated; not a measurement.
{"formula": "AgZrO(AsO4)", "space_group": "C2/c", "property": "dielectric response", "method": {"name": "r²SCAN perturbation theory, at 0 K", "program": "dft", "known_error": "In our tests against measurements, in r²SCAN, electronic permittivities under 5, in transition metals' compounds, were typically 10% off (4 crystals), and static ones under 20 were 4% off (85, mostly measured at room temperature)."}, "notes": ["The indices and the reflectance, at normal incidence, hold well below the gap and above the vibrations, and the polarisability is by Clausius and Mossotti's relation. A single permittivity is a mean over directions, and the single index and the reflectance follow from the mean electronic permittivity. The principal indices are listed lowest first, and the birefringence is their spread.", "Tensors have x along a and y in the plane of a and b, and a Born tensor is that of the atom at its site's listed position, with a row for each direction of the field. An element's sites are numbered in the structure's order.", "The listed frequencies are harmonic, at Γ and transverse, with each degenerate set given once, and a negative one is imaginary. Stability away from Γ wasn't calculated.", "The remaining notes are on the crystal's structure and ground state.", "r²SCAN puts Cu's and Ag's filled d levels too high, so such a compound's gap is typically 0.8 to 1.5 eV too narrow, and can close."], "caution": "Some of these results are doubtful; see the notes after them.", "values": {"static_permittivity": 19.6, "electronic_permittivity": 3.87, "ionic_permittivity": 15.8, "refractive_index": 1.97, "principal_refractive_indices": [1.906, 1.959, 2.035], "birefringence": 0.13, "reflectance_below_the_gap": 0.106, "electronic_polarisability_Å3_per_formula_unit": 13.1, "static_permittivity_tensor": [[20.6, 0, -0.6], [0, 11.6, 0], [-0.6, 0, 26.7]], "electronic_permittivity_tensor": [[3.71, 0, -0.18], [0, 3.84, 0], [-0.18, 0, 4.07]], "born_charges_e": [{"site": "Ag", "mean": 1.32, "tensor": [[1.25, 0, 0.07], [0, 1.55, 0], [0.1, 0, 1.17]]}, {"site": "Zr", "mean": 5.95, "tensor": [[5.51, 0.26, -1.05], [0.36, 5.25, 0.31], [-0.17, 0.6, 7.1]]}, {"site": "As", "mean": 3.97, "tensor": [[3.82, 0, 0.4], [0, 4.37, 0], [-0.36, 0, 3.71]]}, {"site": "O1", "mean": -2.86, "tensor": [[-1.94, 0, 1.64], [0, -1.91, 0], [1.56, 0, -4.72]]}, {"site": "O2", "mean": -2.07, "tensor": [[-1.68, 0.49, 0.39], [0.27, -2.64, -0.82], [0.34, -0.86, -1.9]]}, {"site": "O3", "mean": -2.12, "tensor": [[-2.64, -0.68, -0.92], [-0.78, -1.99, -0.44], [-0.91, -0.43, -1.73]]}], "infrared_active_frequencies_cm-1": [42, 60, 96, 98, 128, 138, 168, 177, 216, 218, 254, 255, 261, 311, 365, 382, 410, 425, 440, 455, 779, 792, 806, 871], "permittivity_that_each_adds": [1.76, 2.11, 0.68, 0.1, 1.67, 0.01, 0.44, 2.0, 1.63, 0.72, 0.0, 0.47, 0.62, 0.61, 0.37, 0.21, 0.01, 1.16, 0.06, 0.44, 0.24, 0.26, 0.19, 0.0], "other_optical_frequencies_cm-1": [-28, 40, 63, 106, 117, 156, 193, 231, 240, 275, 306, 349, 404, 412, 443, 457, 704, 798, 811, 891, 904], "highest_polar_longitudinal_frequency_cm-1": 899}, "structure": {"cell": {"a": 7.191, "b": 9.022, "c": 7.657, "beta": 115.51}, "sites": [["Ag", "4e", 0, 0.3226, 0.25], ["Zr", "4a", 0, 0, 0], ["As", "4e", 0, 0.6751, 0.25], ["O", "4e", 0, 0.0717, 0.25], ["O", "8f", 0.0878, 0.2182, 0.6205], ["O", "8f", 0.1844, 0.4393, 0.9018]], "relaxed_in": "r²SCAN", "starting_structure": "a calculated one from the Alexandria database"}, "ground_state": {"method": "r²SCAN", "program": "dft", "energy_above_hull_meV_per_atom": 27, "magnetic_order": "none"}, "notes_on_the_results": {"notes": ["Of the 15.8 that the ions add to the mean permittivity, 2.11 comes from the vibration at 60 cm⁻¹ (kinetic energy 67% Ag, 15% O and 10% As), 2.00 from that at 177 cm⁻¹ (58% Zr and 37% O) and 1.76 from that at 42 cm⁻¹ (65% Ag, 13% Zr, 11% O and 10% As).", "The lowest optical vibration's kinetic energy is 70% O, 19% As and 11% Ag, and the highest one's 88% O and 12% As.", "The lowest frequency is too near zero to tell whether the crystal would distort, since for such a vibration a real one under 28 cm⁻¹ can't be told from an imaginary one.", "By site, the lowest vibration's kinetic energy is 46% O3, 21% O2, 19% As and 11% Ag.", "The structure's symmetry forbids piezoelectricity."]}, "run_times": {"this_property": ["r²SCAN DFPT Γ-point phonons, permittivity and Born charges with their ground state (16 atoms, 84 k-points, further k-points of its own for the field's response): 80 s on 16 vCPUs (Intel Xeon)."]}}